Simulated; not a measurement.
{"formula": "TlCd2InCl6", "space_group": "C2/c", "property": "relaxed structure and formation energy", "method": {"name": "r²SCAN+rVV10", "program": "our DFT code"}, "notes": ["DFT took every step of the relaxation. No distortion of lower symmetry was looked for, except any that an order of spins or orbitals brings, so the crystal may be unstable against one.", "The values with spin–orbit coupling rest on a further run, with no atom moved. All the others leave it out. In our tests on six compounds, our DFT code and VASP differed by 0.01 eV per atom on average in the coupling's effect on the formation energy.", "The hull is built from a list of measured and predicted phases of these elements, in the same method. Most of those were relaxed by a learned potential and then loosely by DFT, which in a few left the potential's cell as it was.", "Without spin–orbit coupling, which lowers free atoms of Tl, Pb, Bi and Po, the cohesive energy is too high.", "A label such as Cl1 counts that element's sites, in the structure's order.", "The formation energy is relative to hcp Tl, hcp Cd, fcc In and Cl₂ molecules.", "Our list of phases has no other structure of this formula, so none was compared.", "Without spin–orbit coupling, the gap in r²SCAN+rVV10 of a halide of Tl or Pb is typically about 10% too narrow."], "caution": "Some of these results are doubtful; see the notes after them.", "structure": {"cell": {"a": 14.443, "b": 10.989, "c": 7.107, "beta": 97.13}, "sites": [["Tl", "4e", 0, 0.168, 0.25], ["Cd", "8f", 0.2315, 0.1149, 0.6794], ["In", "4e", 0, 0.5381, 0.25], ["Cl", "8f", 0.1349, 0.3536, 0.0711], ["Cl", "8f", 0.1502, 0.3145, 0.5741], ["Cl", "8f", 0.1381, 0.0308, -0.0459]], "relaxed_in": "r²SCAN+rVV10", "before_relaxation": {"source": "a calculated one from the Alexandria database", "space_group": "C2/c", "cell": {"a": 14.684, "b": 12.68, "c": 7.624, "beta": 102.38}, "sites": [["Tl", "4e", 0, 0.1895, 0.25], ["Cd", "8f", 0.214, 0.0961, 0.7447], ["In", "4e", 0, 0.596, 0.25], ["Cl", "8f", 0.1154, 0.3939, 0.1519], ["Cl", "8f", 0.1382, 0.2601, 0.6149], ["Cl", "8f", 0.1428, 0.0448, 0.0141]]}}, "values": {"formation_energy_eV_per_atom": -1.242, "energy_above_hull_meV_per_atom": 83, "cohesive_energy_eV_per_atom": 2.8, "band_gap_eV": 2.72, "gap_is_direct": false, "least_direct_gap_eV": 2.77, "density_g_per_cm3": 4.49, "volume_Å3_per_atom": 27.98, "magnetic_order": "none", "formation_energy_with_spin_orbit_eV_per_atom": -1.22, "band_gap_with_spin_orbit_eV": 2.69, "least_direct_gap_with_spin_orbit_eV": 2.75, "dimensions_of_bonding": 3, "is_polar": false, "nearest_neighbours_Å": {"Cd–Cl": 2.48, "In–Cl": 3.05, "Tl–Cl": 3.18}, "neighbours": {"Tl": "8 Cl at 3.18 to 3.42 Å", "Cd": "5 Cl at 2.48 to 2.74 Å", "In": "6 Cl (2 at 3.05, 2 at 3.09 and 2 at 3.18 Å) and 2 In at 3.65 Å", "Cl1": "1 Cd at 2.48 Å, 2 In at 3.05 and 3.18 Å and 1 Tl at 3.19 Å", "Cl2": "2 Cd at 2.56 and 2.74 Å (98° apart), 1 In at 3.09 Å and 1 Tl at 3.37 Å", "Cl3": "2 Cd at 2.53 and 2.67 Å (114° apart) and 2 Tl at 3.18 and 3.42 Å"}, "shortest_distances_of_other_pairs_Å": {"Cd–Cd": 3.99}, "lowest_mixture_of_other_formulas": [{"formula": "CdInCl3", "space_group": "Pnma", "share_of_atoms": 0.5, "formation_energy_eV_per_atom": -1.271, "structure_is_by_analogy": true}, {"formula": "TlCdCl3", "space_group": "Pnma", "share_of_atoms": 0.5, "formation_energy_eV_per_atom": -1.38, "structure_is_from": "the Materials Project"}], "energy_above_that_mixture_meV_per_atom": 83, "lower_form_from_a_second_start": {"space_group": "C2/c", "cell": {"a": 13.28, "b": 11.413, "c": 6.797, "beta": 88.05}, "sites": [["Tl", "4e", 0, 0.1755, 0.25], ["Cd", "8f", 0.2444, 0.0811, 0.6014], ["In", "4e", 0, 0.6541, 0.25], ["Cl", "8f", 0.1171, 0.4612, 0.1007], ["Cl", "8f", 0.2557, 0.2922, 0.7329], ["Cl", "8f", 0.1158, 0.0424, -0.1068]]}}, "notes_on_the_results": {"notes": ["The crystal's relaxation moved far from the starting structure.", "Through its 8 Cl, Tl shares edges with 2 Tl, 6 Cd and 3 In, and corners with 2 Cd. Through its 5 Cl, Cd shares edges with 3 Tl and 1 Cd, and corners with 1 Tl, 2 Cd (Cd–Cl–Cd 114°) and 4 In. Through its 6 Cl, In shares edges with 3 Tl and 2 In, and corners with 8 Cd.", "Started from a learned potential's guess instead, DFT relaxes the crystal into another form, with space group C2/c and 25.74 Å³ per atom, which is 14 meV per atom lower, and which the energy above the hull doesn't count.", "Neighbours in that form: Tl has 6 Cl (2 at 3.10, 2 at 3.21 and 2 at 3.27 Å) [2 more Cl at 3.74 Å]. Cd has 6 Cl at 2.58 to 2.82 Å [CdCl₆ trigonal prism]. In has 4 Cl (2 at 2.86 and 2 at 3.18 Å) [InCl₄, all to one side, with angles of 71, 72, 79 and 131°; 2 more Cl at 3.45 Å]. Cl1 has 2 Cd at 2.64 and 2.82 Å and 2 In at 2.86 and 3.18 Å. Cl2 has 2 Cd at 2.58 and 2.69 Å (102° apart) and 1 Tl at 3.27 Å. Cl3 has 2 Cd at 2.61 and 2.66 Å (94° apart) and 2 Tl at 3.10 and 3.21 Å. The shortest Cd–Cd distance is 3.87 Å and Tl–In 3.92 Å.", "The other values and the later notes are of the crystal, and not of that form.", "No moments survive from a start with parallel spins.", "The band gap is indirect, from a point near k = (1, 0, −0.33) to the zone-boundary point k = (1, 0, 0). At their nearest, the two edges' k-points lie 0.30 Å⁻¹ apart. The least direct gap lies at the zone-boundary point k = (1, 0, 0). Here k is in the reciprocal axes of the conventional cell."], "on_the_method": {"known_error": "On compounds with a large volume per atom in our tests, it missed measured formation enthalpies by 0.06 eV per atom and volumes by 1.7% on average. Its competing phases and elements may have used any of our builds. Put on one zero, their energies agreed within 0.13 meV per atom in nine of ten, but about one magnetic run in fifty ended in another state."}}, "run_times": {"relaxation_and_ground_state": ["The learned potential PET-MAD, first guess at the structure, which DFT may not use (20 atoms): 20 s on 4 vCPUs (AMD EPYC).", "Our DFT code, r²SCAN+rVV10 single point, 2 runs (20 atoms, 18 k-points, spin-polarised): 15 to 18 s each on 16 vCPUs (Intel Xeon).", "Our DFT code, r²SCAN+rVV10 single point (20 atoms, 12 k-points): 22 s on 4 vCPUs (Intel Xeon).", "Our DFT code, r²SCAN+rVV10 relaxation, 7 runs (20 atoms): from 7 s (12 k-points, 2 steps) to 33 s (18 k-points, 17 steps) on 16 vCPUs (Intel Xeon), summing to 2.0 min.", "Our DFT code, r²SCAN+rVV10 single point with band energies, 2 runs (20 atoms, 24 k-points): 16 s (bands at 51 k-points) and 16 s (bands at 16 k-points) on 16 vCPUs (Intel Xeon).", "Our DFT code, r²SCAN+rVV10+SOC single point with band energies (20 atoms, 12 k-points, bands at 12 k-points): 19 s on 16 vCPUs (Intel Xeon).", "Together these used 58 vCPU-minutes."]}}